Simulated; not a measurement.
{"formula": "Bi2TeO6", "space_group": "Cmce", "property": "surface energy and band edges", "of": {"face": "(1 1 0)", "termination": "half a plane of TeO2, with O at 0.55 Å beneath it as cut"}, "method": {"name": "r²SCAN on a slab, with HSE06 for the band edges that are marked so", "program": "dft", "known_error": "In our tests on ten faces, ionisation energies were on average 0.4 eV off in HSE06 and 0.8 in r²SCAN, and up to 1.1 and 1.7 too low (MgO), and seven faces' affinities 0.3 and 0.4 eV off on average, and up to 0.9 and 1.2; the surface energy is untested."}, "notes": ["The band edges are the crystal's own, and leave out the face's states in the gap.", "The cut leaves half of one plane on each side, and a face that ends in a whole plane can have very different values.", "The slab is bare and stoichiometric. A learned potential (PET-OMat) chose its cut and starting positions, from which r²SCAN relaxed it, with its middle held. A reconstruction may have been missed.", "The values leave out spin–orbit coupling.", "The remaining notes are on the crystal's structure and ground state.", "A real form can lie above another if it is made at high pressure or temperature. DFT can also misrank two forms, as r²SCAN puts rutile above anatase, and hcp Co above bcc."], "caution": "Some of these results are doubtful; see the notes after them.", "values": {"surface_energy_J_per_m2": 1.12, "ionisation_energy_eV": 6.9, "electron_affinity_eV": 4.86, "ionisation_energy_hse06_eV": 7.46, "electron_affinity_hse06_eV": 4.62, "gap_at_face_eV": 1.47, "filled_surface_states_above_valence_top_eV": 0.57, "tensile_surface_stress_averaged_over_directions_N_per_m": 0.2, "outer_atoms_move_out_from_slab_middle_A": {"O": -0.02, "Te": 0.16}}, "structure": {"cell": {"a": 5.387, "b": 16.665, "c": 5.386}, "sites": [["Bi", "8f", 0, 0.1729, 0.4869], ["Te", "4a", 0, 0, 0], ["O", "8e", 0.25, 0.2483, 0.25], ["O", "8e", 0.25, 0.4721, 0.25], ["O", "8f", 0, 0.1094, 0.0778]], "relaxed_in": "r²SCAN", "starting_structure": "a calculated one from the Materials Project", "slab": {"atoms": 108, "thickness_A": 15.4, "surface_cell": {"a": 8.76, "b": 10.77, "gamma": 90.0}}}, "ground_state": {"method": "r²SCAN", "program": "dft", "energy_above_hull_meV_per_atom": 8, "magnetic_order": "none"}, "notes_on_the_results": {"notes": ["Relaxing forms new O–O bonds of 1.43 Å.", "It moves O atoms by up to 2.1 Å, so the values are of a face that has rearranged, and may no longer end as it was cut.", "The cut breaks 8.5 Bi–O (2.24 to 2.36 Å) and 6.4 Te–O (1.87 to 1.96 Å) bonds per nm², besides 8.5 Bi–O (2.91 Å) contacts, for the two new faces together.", "Another cut of this face gives 1.02 J/m².", "The remaining notes are on the crystal's structure and ground state.", "The crystal lies 8 meV per atom above another structure of this formula, one from our own calculations in space group P2_1/c.", "Without spin–orbit coupling, a wide gap in r²SCAN of an oxide of Bi is typically within about 10% of the measured edge of absorption."]}, "run_times": {"this_property": ["The learned potential PET-OMat, first guess at the structure, which DFT may not use (18 atoms): 10 s on 4 vCPUs (Intel Xeon).", "The learned potential PET-OMat, screening and relaxations of candidate slabs, 3 runs (at most 128 atoms): from 2.1 min (1 face) to 10 min (15 faces) on 16 vCPUs (Intel Xeon), summing to 15 min.", "r²SCAN relaxation in a fixed cell, 10 runs (cell with vacuum): from 88 s (36 atoms, 6 k-points, 8 steps) to 16 min (108 atoms, 4 k-points, 13 steps) on 16 vCPUs, summing to 73 min.", "r²SCAN single point, 14 runs: from 8 s (36 atoms, 30 k-points) to 3.3 min (108 atoms, 6 k-points, cell with vacuum) on 16 vCPUs, summing to 12 min.", "r²SCAN single point, 6 runs: from 7 s (18 atoms, 60 k-points) to 41 s (36 atoms, 6 k-points, cell with vacuum) on 4 vCPUs (AMD EPYC), summing to 2.2 min.", "r²SCAN single point with band energies, 5 runs (cell with vacuum): from 3.0 min (54 atoms, 12 k-points, bands at 22 k-points) to 13 min (108 atoms, 6 k-points, bands at 17 k-points) on 16 vCPUs (AMD EPYC), summing to 32 min.", "r²SCAN single point with band energies (18 atoms, 36 k-points, bands at 1 k-point): 5 s on 4 vCPUs (AMD EPYC).", "HSE06 single point with band energies (18 atoms, 36 k-points, bands at 1 k-point): 48 s on 16 vCPUs (AMD EPYC).", "HSE06 single point, 2 runs (72 atoms, 4 k-points, cell with vacuum): 17 to 20 min each on 32 vCPUs (AMD EPYC).", "HSE06 single point, 3 runs (cell with vacuum): from 3.8 min (36 atoms, 6 k-points) to 58 min (72 atoms, 4 k-points) on 16 vCPUs (AMD EPYC), summing to 68 min.", "Together these used 73 vCPU-hours.", "These runs were for 5 cuts of its faces together."]}}